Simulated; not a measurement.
{"formula": "BiIn2Se4", "space_group": "Imma", "property": "Bader charges", "method": {"name": "r²SCAN+rVV10, with Bader's analysis of the density", "program": "our DFT code", "known_error": "In our tests on over 100 crystals, our DFT code's and VASP's mean charges of an element differed by 0.01 e in the median, and by about 0.3 e at most, in perchlorates, where our DFT code's match a calculation with all the electrons."}, "notes": ["Sites are numbered by element in the order of the structure's list, and are given only where an element's atoms differ by 0.05 e or more.", "A Bader charge is not an oxidation state: in a salt it's usually smaller, and in an alloy it also counts how the atoms share the space.", "Our own script averages the atoms' charges, and gives any maximum of the density on a bond between two like atoms of a non-metal or metalloid to those atoms.", "Electrons between the atoms, as in an electride, count as an atom's unless the density has a maximum there.", "The values leave out spin–orbit coupling."], "caution": "The crystal's structure or ground state is in some doubt; see the notes after the results.", "structure": {"cell": {"a": 8.259, "b": 8.392, "c": 11.779}, "sites": [["Bi", "4a", 0, 0, 0], ["In", "4c", 0.25, 0.25, 0.25], ["In", "4e", 0, 0.25, 0.6334], ["Se", "8h", 0, 0.0226, 0.2491], ["Se", "8i", 0.2488, 0.25, 0.0105]], "relaxed_in": "r²SCAN+rVV10", "starting_structure": "a calculated one from the Alexandria database"}, "values": {"mean_charges_e": {"Bi": 1.17, "In": 1.06, "Se": -0.82}, "charges_of_unlike_sites_e": {"In1": 1.13, "In2": 0.98}, "mean_basin_volumes_Å3": {"Bi": 24.0, "In": 21.7, "Se": 34.2}}, "ground_state": {"method": "r²SCAN+rVV10", "program": "our DFT code", "energy_above_hull_meV_per_atom": 87, "magnetic_order": "none"}, "notes_on_the_results": {"notes": ["The remaining notes are on the crystal's structure and ground state.", "The crystal lies 87 meV per atom above another structure of this formula, one built by analogy with a form of BiGa₂Se₄, in space group P4/nnc."]}, "run_times": {"this_property": ["Our DFT code, r²SCAN+rVV10 single point with Bader charges (14 atoms, 6×6×6 k-mesh): 20 s on 16 vCPUs (AMD EPYC)."]}}